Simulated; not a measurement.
{"fragment": "CH3Br", "formula": "CH3Br", "face": "TiN(100)", "about": "Part of a network of reactions for the thermal atomic layer deposition of TiN on itself. The slab was cut from the crystal at rev-vdW-DF2's lattice (a = 4.230 Å), and is 6.4 Å thick, with its lowest 50% of atoms held and N and Ti outermost. In rev-vdW-DF2 it had the lowest surface energy of 6 endings with the film's own formula, of 6 low-index faces that aren't polar, each in its smallest cell. In rev-vdW-DF2's tests of this slab with Cl, CO and an adatom, a finer k-mesh than the energies' moved an energy of adsorption by up to 0.03 eV (1.4%), a wider cell (where the site was the same) by 0.010 eV (0.5%), and more held layers by 0.12 eV (6.2%), where the percentages are of those energies' mean size. Its low work function can bring the program's warning of density in the vacuum, but 7.5 Å more vacuum moved the energies of NH₃, NH₂ and Br by under 0.001 eV (0.1% of their binding). Vibrations are taken on a rigid slab, so by the reduced mass the stretch of a bond to one of its N, other than H's, can be a quarter or more too low.", "method": "Plane-wave PAW DFT. rev-vdW-DF2 made the structures and vibrations, from starts that learned potentials proposed, and r²SCAN+rVV10, optB88-vdW and RPBE are single points on those structures. optB88-vdW is close kin to rev-vdW-DF2, so their agreement shows little, and RPBE has no dispersion, so it binds large fragments too weakly. A star marks what is adsorbed. Each fragment is alone in its cell on a clean face, where a film that grows is crowded and rough. Energies are electronic, with no zero-point energy unless they say so. The slab is Ti48N48, with its lowest 48 atoms held, in a cell of 1.07 nm² by 25 Å, with a dipole correction. Its k-mesh is 2×2 shifted for structures and 3×3 for energies, which are extrapolated from a Gaussian smearing of 0.2 eV. Each energy had a search for lower electronic states. rev-vdW-DF2's also tested for a magnet, and the other methods have spin only where it found one. Free molecules and solids were relaxed in rev-vdW-DF2 too, in cells and meshes of their own, and each method has one cutoff for them and the slab. Atoms count as bonded within 1.22 times the sum of their covalent radii plus 0.1 Å, and hollows of different stacking aren't told apart. Wavenumbers are with the slab held still, so by the reduced mass the stretch of a bond to one of its atoms is too low, by up to about half where that atom is much the lighter.", "search": "The learned potential PET-MAD relaxed 40 starts, which were made by docking it at random sites. It then tried 16 changes to the lowest. Another learned potential relaxed 96 more starts. DFT relaxed 5 of the proposed structures.", "known_errors": ["Against 9 binding energies of H, O and small molecules on Ru, Rh and Ir, derived from measurements, the mean absolute error was 0.33 eV (29% of the mean size) in rev-vdW-DF2, 0.49 (43%) in r²SCAN+rVV10, 0.33 (29%) in optB88-vdW and 0.29 (25%) in RPBE. In rev-vdW-DF2, all of them were too strong. RPBE's error is mostly that of NH₃ and two alkanes, which it binds too weakly or not at all. In rev-vdW-DF2, 7 differences between them of over 0.2 eV (0.61 on average) were 25% off, and 100% had the right sign. So rev-vdW-DF2 missed our pass mark (0.2 eV and 25%, with differences under 50% off and 85% right in sign). Trends between faces are barely tested. No measured case had a halogen, a precursor or a large ligand, or was on Mo or a compound.", "A random 75 early fragments were searched again, about three times as hard and from another seed. In rev-vdW-DF2 that found a state over 0.1 eV lower (3% of a mean formation energy) in 6 of them, by at most 0.8 eV. The larger ones among them had had about 50 to 65 starts on PET-MAD, where later ones have 112."], "adsorption_energy_eV": {"reaction": "CH3Br(g) → CH3Br*", "rev-vdW-DF2": -0.49, "r²SCAN+rVV10": -0.58, "optB88-vdW": -0.56, "RPBE": 0.11, "range": "0.69 eV, 159% of their mean size (0.09 eV without RPBE)", "signs": "differ, but only by RPBE's"}, "formation_energy_eV": {"reaction": "CH4(g) + HBr(g) → CH3Br* + H2(g)", "rev-vdW-DF2": 0.27, "r²SCAN+rVV10": 0.27, "optB88-vdW": 0.17, "RPBE": 0.95, "range": "0.78 eV, 188% of their mean size (0.10 eV without RPBE)", "signs": "agree"}, "desorption": {"about": "Whole, by detailed balance with an ideal gas, assuming that every collision sticks with no barrier, on 15 sites a nm². It may react sooner. The adsorbate's atoms vibrate harmonically on a rigid slab, with imaginary modes and those under 50 cm⁻¹ raised to that, which understates the entropy of what is loosely bound.", "°C": [200, 300, 400], "rev-vdW-DF2_zero_point_change_on_adsorbing_eV": 0.02, "free_energy_of_adsorption_at_10_Pa_eV": {"rev-vdW-DF2": [0.61, 0.82, 1.03], "r²SCAN+rVV10": [0.52, 0.73, 0.94], "optB88-vdW": [0.53, 0.75, 0.96]}, "log10_rate_constant_per_s": {"rev-vdW-DF2": [10.4, 11.1, 11.6], "r²SCAN+rVV10": [9.4, 10.3, 10.9], "optB88-vdW": [9.6, 10.4, 11.0], "range": [1.0, 0.8, 0.7]}, "unbound_at_this_structure_or_too_weakly_bound_for_a_rate_in": ["RPBE"]}, "in_rev-vdW-DF2": {"bonded": "Br to 1 Ti", "bonds_to_the_slab_Å": {"Br5–Ti(s)": [2.89]}, "own_bonds_Å": {"C1–H2": 1.09, "C1–H3": 1.09, "C1–H4": 1.09, "C1–Br5": 1.97}, "bader_charge_e": -0.03, "bader_charges_e": {"C1": -0.02, "H2": 0.05, "H3": 0.05, "H4": 0.05, "Br5": -0.16}, "work_function_eV": {"clean": 3.17, "with_it": 2.86}, "d_band_centre_of_the_bonded_atoms_when_clean_eV": 0.79, "largest_move_of_a_slab_atom_Å": 0.05, "wavenumbers_cm-1": "30 43 49 73 111 127 548 921 926 1254 1407 1424 2970 3077 3095", "structure_Å": "C1 0.00 0.00 3.17; H2 0.53 -0.84 2.72; H3 -0.98 0.17 2.72; H4 -0.06 -0.10 4.26; Br5 1.07 1.60 2.78; Ti(s) 1.06 1.58 -0.10"}, "run_times": ["a search for a fragment's poses with the learned potential PET-MAD (101 atoms): 108 s on 16 vCPUs (AMD EPYC).", "relaxations with a learned potential, and not DFT (101 atoms): 14 s on one shared H100.", "rev-vdW-DF2 relaxation of a slab, 6 runs (96 to 101 atoms): 65 to 1,054 s each on 16 vCPUs (AMD EPYC, Intel Xeon).", "rev-vdW-DF2 single point on a slab, with a search for lower electronic states, 3 runs (96 to 101 atoms): 53 to 339 s each on 16 vCPUs (AMD EPYC, Intel Xeon).", "r²SCAN+rVV10 single point on a slab, with a search for lower electronic states, 2 runs (96 to 101 atoms): 141 to 489 s each on 16 vCPUs (AMD EPYC, Intel Xeon).", "optB88-vdW single point on a slab, with a search for lower electronic states, 2 runs (96 to 101 atoms): 53 to 144 s each on 16 vCPUs (AMD EPYC, Intel Xeon).", "RPBE single point on a slab, with a search for lower electronic states, 2 runs (96 to 101 atoms): 124 to 125 s each on 16 vCPUs (Intel Xeon).", "rev-vdW-DF2 force constants of an adsorbate by finite differences in the DFT code (101 atoms): 633 s on 16 vCPUs (Intel Xeon)."]}